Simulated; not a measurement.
{"formula": "Li2MnHfS4", "space_group": "P2/m", "property": "band gap", "method": {"name": "HSE06, without phonons or spin–orbit coupling, but for the values that name the coupling", "program": "dft", "known_error": "In our tests on eight chalcogenides of divalent manganese, HSE06 missed the measured gap by 0.3 eV on average, and was about 1 eV too narrow in the one oxide."}, "notes": ["Whether the gap is direct is judged in the zone of the magnetic cell, which is twice as large as the crystal's primitive cell and folds its bands.", "HSE06 can hold up moments and open a false gap in a compound that is really a metal, as many with one d electron or a mixed valence are.", "That is with the moments along c, and is only an estimate, since a magnet's band edges may be other states in the two methods.", "The remaining notes are on the crystal's structure and ground state.", "r²SCAN can choose the wrong magnetic order, or give one to a crystal that really has none."], "values": {"band_gap_eV": 1.25, "gap_type": "indirect, but nearly direct", "least_direct_gap_eV": 1.27, "band_gap_with_spin_orbit_eV": 1.25}, "structure": {"cell": {"a": 6.358, "b": 3.672, "c": 6.421, "beta": 109.12}, "sites": [["Li", "1a", 0, 0, 0], ["Li", "1e", 0.5, 0.5, 0], ["Mn", "1f", 0, 0.5, 0.5], ["Hf", "1g", 0.5, 0, 0.5], ["S", "2m", 0.2494, 0, 0.7352], ["S", "2n", 0.2609, 0.5, 0.2573]], "relaxed_in": "r²SCAN", "starting_structure": "a calculated one from the Alexandria database"}, "ground_state": {"method": "r²SCAN", "program": "dft", "energy_above_hull_meV_per_atom": 33, "band_gap_eV": 0.46, "band_gap_with_spin_orbit_eV": 0.46, "magnetic_order": "antiferromagnetic"}, "notes_on_the_results": {"notes": ["Spin–orbit coupling doesn't change the gap in r²SCAN on this structure, and so is taken not to change HSE06's."]}, "run_times": {"this_property": ["HSE06 single point with band energies (16 atoms, 36 k-points, bands at 9 k-points, spin-polarised): 61 s on 16 vCPUs (Intel Xeon)."]}}